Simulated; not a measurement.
{"formula": "TlLaBr", "space_group": "P-3m1", "property": "effective masses", "method": {"name": "r²SCAN+rVV10 without spin–orbit coupling or phonons, as the bare bands' conductivity masses, averaged over each edge's carriers at 300 K", "program": "The DFT code and BoltzTraP2 26.3.1", "known_error": "In our tests against HSE06 with spin–orbit coupling, r²SCAN's mean masses were 8% off for the electrons of 12 semiconductors and 13% off for the holes of nine, which were mostly too light."}, "notes": ["A carrier's mass is the harmonic mean over directions.", "The distance to the next band is the least at one k-point, among the states within 0.1 eV of the edge.", "Spin–orbit coupling on its heavy atoms can change the masses markedly.", "The remaining notes are on the crystal's structure and ground state.", "Without spin–orbit coupling, the gap in r²SCAN+rVV10 of a halide of Tl or Pb is typically about 10% too narrow.", "With spin–orbit coupling a gap in r²SCAN+rVV10 is usually too narrow, so it needn't be nearer the real one than the gap without."], "values": {"electron_mass_mₑ": 0.73, "electron_masses_by_direction_mₑ": {"in the ab plane": 0.69, "along c": 0.82}, "electron_density_of_states_mass_mₑ": 1.9, "effective_density_of_conduction_states_at_300_K_per_cm3": 6.3e+19, "conduction_bottom_at": "M", "distance_to_the_next_conduction_band_eV": 0.64, "hole_mass_mₑ": 0.76, "hole_masses_by_direction_mₑ": {"in the ab plane": 0.62, "along c": 1.3}, "hole_density_of_states_mass_mₑ": 0.7, "effective_density_of_valence_states_at_300_K_per_cm3": 1.5e+19, "valence_top_at": "A", "distance_to_the_next_valence_band_eV": 0.2}, "structure": {"cell": {"a": 4.656, "c": 10.565}, "sites": [["Tl", "2d", "1/3", "2/3", 0.0533], ["La", "2c", 0, 0, 0.2128], ["Br", "2d", "1/3", "2/3", 0.6337]], "relaxed_in": "r²SCAN+rVV10", "starting_structure": "a calculated one from the Alexandria database"}, "ground_state": {"method": "r²SCAN+rVV10", "program": "dft", "energy_above_hull_meV_per_atom": 64, "magnetic_order": "none"}, "notes_on_the_results": {"notes": ["The remaining notes are on the crystal's structure and ground state.", "The crystal's relaxation began in space group C2/m with 6 atoms in the primitive cell, and ended within 0.03 Å of the higher symmetry of space group P-3m1."]}, "run_times": {"this_property": ["r²SCAN+rVV10 single point with band energies (6 atoms, 120 k-points, bands at 82 k-points): 19 s on 4 vCPUs (Intel Xeon).", "r²SCAN+rVV10 single point with band energies, 4 runs (6 atoms, 120 k-points): from 9 s to 29 s (both of those: bands at 320 k-points) on 16 vCPUs (Intel Xeon), summing to 69 s.", "BoltzTraP2, band interpolation and Boltzmann transport (6 atoms, 4 bands, 593 irreducible k-points): 5 s on 4 vCPUs (Intel Xeon).", "Together these used 20 vCPU-minutes."]}}